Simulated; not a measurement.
{"formula": "Na2Ni2PaS4", "space_group": "C2/m", "property": "refractive index and optical absorption", "method": {"name": "r²SCAN by independent particles, moved to HSE06's gap, without excitons, local fields, phonons or spin–orbit coupling", "program": "dft", "known_error": "We have no test on magnets, and in our tests on 54 other crystals with direct gaps over 1.2 eV, it missed the refractive index measured below the gap by 3% on average."}, "notes": ["HSE06 can open a false gap in a magnetic chalcogenide, pnictide or intermetallic compound of V, Cr, Fe, Co or Ni that is really a metal, or make a real gap far too wide: in one of our tests three times the measured one.", "The onsets share the error of HSE06's gap. In our tests on 44 magnetic insulators of 3d metals, HSE06 missed the measured gap, mostly an edge of absorption, by 0.7 eV on average, and was usually too wide.", "The remaining notes are on the crystal's structure and ground state.", "Few compounds of Pa have been made, so a missing competing phase is likelier than usual.", "r²SCAN's large moments can open a gap in a chalcogenide or pnictide of Fe, Co or Ni that is really a metal, as FeSe is, though a real gap may also be over twice as wide.", "r²SCAN can choose the wrong magnetic order, or give one to a crystal that really has none."], "caution": "Some of these results are doubtful; see the notes after them.", "values": {"refractive_index_at_long_wavelengths": 3.37, "electronic_permittivity": 11.4, "refractive_index_at_589_nm": 3.07, "refractive_index_at_589_nm_by_polarisation": {"at 12° from c": 2.67, "at 10° from b": 3.18, "at 15° from a": 3.35}, "birefringence_at_long_wavelengths": 1.166, "birefringence_at_589_nm": 0.676, "abbe_number": null, "onset_of_direct_absorption_at_1_per_μm_eV": 0.9, "onset_above_band_gap_eV": 0.03, "onset_of_direct_absorption_at_10_per_μm_eV": 0.93, "direct_absorption_at_589_nm_per_μm": 20, "efficiency_of_an_ideal_solar_cell_0.5_μm_thick_by_direct_absorption_percent": 27.9}, "structure": {"cell": {"a": 13.633, "b": 3.773, "c": 7.163, "beta": 111.94}, "sites": [["Na", "4i", 0.1362, 0, 0.5683], ["Ni", "4i", 0.3168, 0, 1.0024], ["Pa", "2a", 0, 0, 0], ["S", "4i", 0.2088, 0, 0.1892], ["S", "4i", 0.4816, 0, 0.2532]], "relaxed_in": "r²SCAN", "starting_structure": "a calculated one from the Alexandria database"}, "ground_state": {"method": "r²SCAN", "program": "dft", "energy_above_hull_meV_per_atom": 53, "magnetic_order": "antiferromagnetic"}, "notes_on_the_results": {"notes": ["Every transition is moved up by 0.57 eV, which makes the least direct gap 0.90 eV, as in HSE06. The band gap in HSE06 is 0.87 eV, and without phonons nothing is absorbed between the two.", "The transition across r²SCAN's least direct gap is weak: its Kane energy 2|p|²/m is 0.04 eV, as a mean over polarisations. The first transition at that point whose mean Kane energy is 1 eV or more lies 2.77 eV higher. But absorption is strong just above that gap, so the transition across the least direct gap doesn't describe the edge.", "The polarisations' onsets lie close together: their spread, from where one reaches 1 per μm to where all do, is 0.07 eV.", "Up to 8 eV, the mean ε₂, smoothed by 0.1 eV, has peaks of 7.2 at 1.5 eV, 7.7 at 2.8 eV, 7.1 at 3.7 eV and 5.3 at 5.6 eV.", "Light of 589 nm lies above the direct gap, so the index there is the real part of a complex one, which we haven't tested and which can change fast with the wavelength. The mean index doesn't rise from 656 nm to 486, where it is 3.07 and 2.76, so it has no Abbe number.", "Sunlight (AM1.5G) offers 52.1 mA/cm² above the band gap of 0.87 eV, of which a film 500 nm thick on a mirror, with no reflection at its front, absorbs 52.1. With only the radiative loss of a perfect absorber with that gap, a film's efficiency would be 27.9%. That is as uncertain as the absorption near the edge.", "The shift exceeds the gap that it corrects, so the strength of the absorption near the edge is uncertain. Where that absorption is strong, the index is uncertain too, even at long wavelengths. In a magnet one shift for all transitions is crude, and those within an ion's own shell, which colour many such crystals, are missing. Its magnetic order, with its orbitals, has less symmetry than the given structure, and so adds to any difference between polarisations. Domains, or warmth, would average that part out. If p, d or f levels of Pa form a band edge, spin–orbit coupling mixes them, which can brighten a weak or forbidden transition, though not one that parity forbids. r²SCAN misplaces the f levels of Pa, so the transitions from or to them are unreliable."]}, "run_times": {"this_property": ["HSE06 single point with band energies, 3 runs (18 atoms, 3×3×3 k-mesh, spin-polarised): from 20 min (bands at 14 k-points) to 28 min (bands at 7 k-points) on 16 vCPUs, summing to 69 min.", "PBEsol+U single point, 2 runs (18 atoms, 8 k-points, spin-polarised): 18 s to 1.9 min each on 4 vCPUs (Intel Xeon).", "PBEsol+U single point (18 atoms, 8 k-points, spin-polarised): 49 s on 16 vCPUs (Intel Xeon).", "PBEsol+U search for the lowest filling of the orbitals (18 atoms, 8 k-points, spin-polarised, light settings): 4.6 min on 4 vCPUs (Intel Xeon).", "HSE06 single point with band energies, with its SCF unconverged, 2 runs (18 atoms, 3×3×3 k-mesh, bands at 14 k-points, spin-polarised): 2.2 to 5.0 min each on 16 vCPUs.", "r²SCAN single point with independent-particle optics, 2 runs (18 atoms, 320 k-points, spin-polarised): 10 min (1 k-point for the optics, 66 empty bands) and 87 min (111 empty bands, k·p interpolation between the k-points) on 16 vCPUs (Intel Xeon).", "Together these used 47 vCPU-hours."]}}